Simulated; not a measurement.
{"formula": "Ba5Al4Bi5", "space_group": "P4nc", "property": "relaxed structure and formation energy", "method": {"name": "r²SCAN+rVV10", "program": "dft"}, "notes": ["A learned potential took the relaxation's first steps, and DFT finished it. No distortion of lower symmetry was looked for, except any that an order of spins or orbitals brings, so the crystal may be unstable against one.", "The values with spin–orbit coupling rest on a further run, with no atom moved. All the others leave it out.", "The hull is built from a list of measured and predicted phases of these elements, in the same method. Most of those were relaxed by a learned potential and then loosely by DFT, which in a few left the potential's cell as it was.", "Without spin–orbit coupling, which lowers free atoms of Tl, Pb, Bi and Po, the cohesive energy is too high.", "The states at the Fermi level are averaged over about 0.1 eV.", "A label such as Ba1 counts that element's sites, in the structure's order.", "The formation energy is relative to bcc Ba, fcc Al and rhombohedral Bi.", "Our list of phases has no other structure of this formula, so none was compared."], "values": {"formation_energy_eV_per_atom": -0.764, "energy_above_hull_meV_per_atom": 56, "cohesive_energy_eV_per_atom": 3.54, "band_gap_eV": 0.0, "states_at_fermi_level_per_eV_per_atom": 0.55, "unenhanced_sommerfeld_coefficient_mJ_per_K2_per_mol_of_atoms": 1.29, "density_g_per_cm3": 6.32, "volume_Å3_per_atom": 34.51, "magnetic_order": "none", "formation_energy_with_spin_orbit_eV_per_atom": -0.765, "band_gap_with_spin_orbit_eV": 0.0, "states_at_fermi_level_with_spin_orbit_per_eV_per_atom": 0.43, "dimensions_of_bonding": 3, "is_polar": true, "nearest_neighbours_Å": {"Al–Al": 2.64, "Al–Bi": 2.7, "Ba–Bi": 3.51}, "neighbours": {"Ba1": "5 Bi (4 at 3.51 and 1 at 3.62 Å) and 4 Al at 3.65 Å", "Ba2": "6 Bi at 3.59 to 3.95 Å, 4 Al at 3.62 to 3.94 Å and 1 Ba at 4.38 Å [1 more Bi at 4.57 Å]", "Al": "2 Al at 2.64 Å, 2 Bi at 2.70 and 2.97 Å and 5 Ba at 3.62 to 3.94 Å [1 more Al at 3.73 Å]", "Bi1": "4 Al at 2.97 Å and 5 Ba (4 at 3.59 and 1 at 3.62 Å)", "Bi2": "1 Al at 2.70 Å and 6 Ba at 3.51 to 3.95 Å [1 more Al at 3.87 Å]"}, "lowest_mixture_of_other_formulas": [{"formula": "Ba3AlBi3", "space_group": "Cmce", "share_of_atoms": 0.833, "formation_energy_eV_per_atom": -0.984, "structure_is_by_analogy": true}, {"formula": "Al", "share_of_atoms": 0.167}], "energy_above_that_mixture_meV_per_atom": 56}, "structure": {"cell": {"a": 10.321, "c": 9.071}, "sites": [["Ba", "2a", 0, 0, 0], ["Ba", "8c", 0.1162, 0.3223, 0.3327], ["Al", "8c", 0.0704, 0.8335, 0.6543], ["Bi", "2a", 0, 0, 0.399], ["Bi", "8c", 0.1195, 0.6841, 0.0418]], "relaxed_in": "r²SCAN+rVV10", "before_relaxation": {"source": "a guess, made by putting other elements into another crystal's structure, and relaxing or resizing it with learned potentials", "space_group": "P4nc", "cell": {"a": 10.436, "c": 9.095}, "sites": [["Ba", "2a", 0, 0, 0], ["Ba", "8c", 0.117, 0.3267, 0.3408], ["Al", "8c", 0.0728, 0.8373, 0.6518], ["Bi", "2a", 0, 0, 0.3984], ["Bi", "8c", 0.1234, 0.6901, 0.0554]]}}, "notes_on_the_results": {"notes": ["No lower state came from starting with parallel or opposed spins.", "Its Fermi level lies about 0.1 eV below a gap of about 0.3 eV, with 2 holes between them for every 28 atoms."], "on_the_method": {"known_error": "On compounds with a large volume per atom in our tests, it missed measured formation enthalpies by 0.06 eV per atom and volumes by 1.7% on average. Its competing phases and elements may have used any of our builds. Put on one zero, their energies agreed within 0.13 meV per atom in nine of ten, but about one magnetic run in fifty ended in another state."}}, "run_times": {"relaxation_and_ground_state": ["The learned potential PET-MAD, first guess at the structure, which DFT may not use (28 atoms): 9 s on 4 vCPUs (Intel Xeon).", "r²SCAN+rVV10 single point, 12 runs: from 18 s (28 atoms, 32 k-points, light settings) to 72 s (56 atoms, 16 k-points, spin-polarised, light settings) on 16 vCPUs (Intel Xeon), summing to 8.9 min.", "r²SCAN+rVV10 relaxation (28 atoms, 36 k-points, 6 steps): 20 s on 16 vCPUs (AMD EPYC).", "r²SCAN+rVV10 single point with band energies (28 atoms, 54 k-points, bands at 54 k-points): 70 s on 16 vCPUs (Intel Xeon).", "r²SCAN+rVV10 single point with density of states (28 atoms, 36 k-points, 288-point k-mesh for the density of states): 77 s on 16 vCPUs (Intel Xeon).", "r²SCAN+rVV10+SOC single point with density of states (28 atoms, 36 k-points, 288-point k-mesh for the density of states): 4.2 min on 16 vCPUs (Intel Xeon).", "Together these used 4.3 vCPU-hours."]}}